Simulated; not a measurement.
{"formula": "HfZr5In2", "space_group": "Pbam", "property": "relaxed structure and formation energy", "method": {"name": "r²SCAN", "program": "dft", "known_error": "On alloys and other crystals with few anions or none in our tests, it missed measured formation enthalpies by 0.05 eV per atom and volumes by 1.5% on average. Its competing phases and elements may have used any of our builds. Put on one zero, their energies agreed within 0.13 meV per atom in nine of ten, but about one magnetic run in fifty ended in another state."}, "notes": ["A learned potential took the relaxation's first steps, and DFT finished it. No distortion of lower symmetry was looked for, except any that an order of spins or orbitals brings, so the crystal may be unstable against one.", "The values with spin–orbit coupling rest on a further run, with no atom moved. All the others leave it out.", "The hull is built from a list of measured and predicted phases of these elements, in the same method. Most of those were relaxed by a learned potential and then loosely by DFT, which in a few left the potential's cell as it was.", "In our tests the cohesive energies of 22 transition metals missed by 0.4 eV per atom on average, and a compound carries its elements' errors in proportion.", "The states at the Fermi level are averaged over about 0.1 eV.", "A label such as Zr1 counts that element's sites, in the structure's order.", "The formation energy is relative to hcp Hf, ω-Zr (lower in r²SCAN than its usual form) and tetragonal In.", "Our list of phases has no other structure of this formula, so none was compared."], "values": {"formation_energy_eV_per_atom": -0.277, "energy_above_hull_meV_per_atom": 3, "cohesive_energy_eV_per_atom": 5.23, "band_gap_eV": 0.0, "states_at_fermi_level_per_eV_per_atom": 0.71, "unenhanced_sommerfeld_coefficient_mJ_per_K2_per_mol_of_atoms": 1.66, "density_g_per_cm3": 8.1, "volume_Å3_per_atom": 22.14, "magnetic_order": "none", "formation_energy_with_spin_orbit_eV_per_atom": -0.279, "band_gap_with_spin_orbit_eV": 0.0, "states_at_fermi_level_with_spin_orbit_per_eV_per_atom": 0.71, "dimensions_of_bonding": 3, "is_polar": false, "nearest_neighbours_Å": {"Hf–Zr": 3.14, "Zr–In": 3.14, "Zr–Zr": 3.15}, "neighbours": {"Hf": "8 Zr (6 at 3.14 and 2 at 3.15 Å) and 4 In at 3.15 Å [cuboctahedron]", "Zr1": "6 Zr (4 at 3.15 and 2 at 3.16 Å), 2 Hf at 3.15 Å and 4 In at 3.15 Å [cuboctahedron]", "Zr2": "1 Hf at 3.14 Å, 4 In (2 at 3.14 and 2 at 3.16 Å) and 7 Zr (4 at 3.15 and 3 at 3.16 Å) [cuboctahedron]", "Zr3": "4 In (2 at 3.14 and 2 at 3.16 Å), 2 Hf at 3.14 Å and 6 Zr (4 at 3.15 and 2 at 3.16 Å) [cuboctahedron]", "In": "10 Zr (4 at 3.14, 2 at 3.15 and 4 at 3.16 Å) and 2 Hf at 3.15 Å [cuboctahedron]"}, "lowest_mixture_of_other_formulas": [{"formula": "Zr3In", "space_group": "Pm-3m", "share_of_atoms": 0.625, "formation_energy_eV_per_atom": -0.298, "structure_is_from": "the Materials Project"}, {"formula": "Zr5In3", "space_group": "I4/mcm", "share_of_atoms": 0.25, "formation_energy_eV_per_atom": -0.375, "structure_is_by_analogy": true}, {"formula": "Hf", "share_of_atoms": 0.125}], "energy_above_that_mixture_meV_per_atom": 3}, "structure": {"cell": {"a": 6.301, "b": 12.606, "c": 4.459}, "sites": [["Hf", "2a", 0, 0, 0], ["Zr", "2c", 0, 0.5, 0], ["Zr", "4g", 0.0002, 0.249, 0], ["Zr", "4h", 0.249, 0.8757, 0.5], ["In", "4h", 0.2507, 0.6248, 0.5]], "relaxed_in": "r²SCAN", "before_relaxation": {"source": "a calculated one from the Alexandria database", "space_group": "Pbam", "cell": {"a": 6.307, "b": 12.614, "c": 4.473}, "sites": [["Hf", "2a", 0, 0, 0], ["Zr", "2c", 0, 0.5, 0], ["Zr", "4g", 0.0011, 0.2491, 0], ["Zr", "4h", 0.2481, 0.8759, 0.5], ["In", "4h", 0.2497, 0.625, 0.5]]}}, "notes_on_the_results": {"notes": ["The relaxed crystal is itself among the listed phases, one from Alexandria.", "No lower state came from starting with parallel or opposed spins."]}, "run_times": {"relaxation_and_ground_state": ["The learned potential PET-MAD, first guess at the structure, which DFT may not use (16 atoms): 11 s on 4 vCPUs (AMD EPYC).", "r²SCAN single point, 2 runs (16 atoms): 15 s (96 k-points, light settings) and 26 s (30 k-points, spin-polarised) on 4 vCPUs (AMD EPYC).", "r²SCAN single point, 11 runs (16 atoms): from 10 s to 27 s (both of those: 96 k-points, spin-polarised, light settings) on 16 vCPUs (AMD EPYC), summing to 2.9 min.", "r²SCAN relaxation (16 atoms, 126 k-points, 4 steps): 16 s on 16 vCPUs (AMD EPYC).", "r²SCAN single point with band energies (16 atoms, 140 k-points, bands at 133 k-points): 27 s on 16 vCPUs (AMD EPYC).", "r²SCAN single point with density of states (16 atoms, 64 k-points, 512-point k-mesh for the density of states): 16 s on 16 vCPUs (AMD EPYC).", "r²SCAN+SOC single point with density of states (16 atoms, 64 k-points, 512-point k-mesh for the density of states): 62 s on 16 vCPUs (AMD EPYC).", "Together these used 82 vCPU-minutes."]}}